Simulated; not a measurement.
{"formula": "Ba2Mg4Zn3Al", "space_group": "P-4m2", "property": "orbital make-up of the electronic states", "method": {"name": "r²SCAN, with Löwdin's projections of the states", "program": "our DFT code", "known_error": "In our tests on 61 crystals, our DFT code and VASP agreed within 0.05 eV on a centre and 1 point on a share nine times in ten, but another choice of orbitals often changes a share by 10 to 60% of itself, and typically moves a centre by 0.1 eV, or by 0.3 for an early metal's d and 0.7 for a metal's p."}, "notes": ["Our DFT code projects the states on free atoms' orbitals, made orthogonal by Löwdin's method, and our own script averages over energy, so counts and shares are approximate.", "A shell's centre is the mean energy of the middle 80% of its filled states, over all its element's atoms, and its marks are the means around their 10% and 90% points. Its count includes its share of the bonds, so a formally empty shell has one too.", "In our tests against measurement (in arXiv:1505.05245 and arXiv:2007.11150), r²SCAN put the d states of Zn and Cd 1.6 to 3.2 eV too high.", "Energies are from the Fermi level, and states are counted down to −17 eV. A shell may have gaps between its marks, so its centre is a mean and needn't be a level. Weight in a distant band can pull a mark far out, and the centre too.", "Densities of states are of both spins, and are converged to about 5%, except beside narrow peaks and in dips. Those at the Fermi level are averaged over about 0.1 eV, so beside a steep edge they take in its tail.", "The empty d shell of Ba is projected on for the shares, and not for the counts.", "The d shell of Ba is wide enough to take in part of the neighbours' states, so its weight at the Fermi level can be too high.", "These states are calculated without spin–orbit coupling, which would split Ba 5p.", "The remaining notes are on the crystal's structure and ground state.", "r²SCAN can give a metal moments that are too large, or that the real one lacks, and can choose the wrong order."], "caution": "Some of these results are doubtful; see the notes after them.", "structure": {"cell": {"a": 4.913, "c": 11.042}, "sites": [["Ba", "2g", 0, 0.5, 0.2596], ["Mg", "1a", 0, 0, 0], ["Mg", "1b", 0.5, 0.5, 0], ["Mg", "2g", 0, 0.5, 0.6291], ["Zn", "1c", 0.5, 0.5, 0.5], ["Zn", "2g", 0, 0.5, 0.8805], ["Al", "1d", 0, 0, 0.5]], "relaxed_in": "r²SCAN", "starting_structure": "a calculated one from the Alexandria database"}, "values": {"filled_shells": {"Ba 5p": {"electrons_per_atom": 6.0, "centre_eV": -13.77, "lower_mark_eV": -13.8, "upper_mark_eV": -13.7}, "Zn 3d": {"electrons_per_atom": 10.0, "centre_eV": -7.26, "lower_mark_eV": -7.3, "upper_mark_eV": -7.2}, "Al 3p": {"electrons_per_atom": 3.5, "centre_eV": -1.52, "lower_mark_eV": -4.5, "upper_mark_eV": -0.3}}, "states_at_the_fermi_level_per_eV_per_atom": 0.56, "mean_states_per_eV_per_atom_in_ranges_from_the_fermi_level": {"−1.5 to 0 eV": 0.54, "−0.3 to 0 eV": 0.64, "0 to 0.3 eV": 0.54, "0 to 1.5 eV": 0.46}, "shares_at_the_fermi_level_percent": {"Ba 5d": 41, "Al 3p": 13, "the rest": 46}, "states_at_the_fermi_level_per_eV_per_atom_of_its_element": {"Ba 5d": 1.14, "Zn 3d": 0.004, "Al 3p": 0.72}}, "ground_state": {"method": "r²SCAN", "program": "our DFT code", "energy_above_hull_meV_per_atom": 89, "magnetic_order": "ferromagnetic", "kind_of_order_is_decided_in_this_method": false}, "notes_on_the_results": {"notes": ["Within 1.5 eV of the Fermi level the density of states, per eV and atom and averaged over about 0.1 eV, is highest (0.75) at −0.35 eV. It stays above half of that from −1.48 to +0.93 eV. Within 1.5 eV of the Fermi level it is lowest (0.30) at +1.10 eV.", "The rest of the states lies in shells that aren't named, such as most elements' outer s, or in no orbital, as between the atoms. At the Fermi level it is so large that the named shells are a poor description. Most metals' empty p shells aren't projected on, so their neighbours' counts and shares take in part of that weight.", "The remaining notes are on the crystal's structure and ground state.", "The magnetic order is undecided, since no order with opposed spins was tried."]}, "run_times": {"this_property": ["Our DFT code, r²SCAN single point with density of states, 2 runs (10 atoms, 196 k-points, 1,176-point k-mesh for the density of states, spin-polarised): 72 to 76 s each on 16 vCPUs (AMD EPYC).", "Of these, the runs added for the analysis of the shells (methods run: r²SCAN) used 19 vCPU-minutes.", "Of these, the runs added for the analysis of the Fermi level (methods run: r²SCAN) used 20 vCPU-minutes.", "A calculation may also rest on runs that weren't added for it."]}}